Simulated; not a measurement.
{"formula": "C6H4N2S3", "space_group": "Cc", "property": "electric field gradients and quadrupole couplings", "method": {"name": "r²SCAN+rVV10", "program": "dft", "known_error": "In our tests on 74 crystals, 83 quadrupole couplings of various elements lay typically 10% from the measured ones, and within 25% four times in five, though small ones can be far off."}, "notes": ["The gradients are for atoms at rest. Vzz is the tensor's principal value of largest size. A coupling is the size of eQVzz/h, for the isotope's tabulated quadrupole moment Q (Stone, IAEA, INDC(NDS)-0833, 2021). A site's number counts its element's sites in the structure's order.", "Our tests had no ²H, and no ¹⁴N in a molecule. Where water or a CH₃, NH₃ or NH₄ group turns, a measured coupling is an average, and can be far smaller.", "The remaining notes are on the crystal's structure and ground state.", "In a crystal of molecules, the gap in r²SCAN+rVV10 was typically 35 to 45% narrower than by G₀W₀ in our tests."], "structure": {"cell": {"a": 5.164, "b": 13.592, "c": 10.793, "beta": 93.84}, "sites": [["C", "4a", 0, 0.0081, 0], ["C", "4a", 0.0406, 0.2687, 0.692], ["C", "4a", 0.0914, 0.1544, 0.8353], ["C", "4a", 0.1588, 0.4053, 0.0738], ["C", "4a", 0.2209, 0.4876, 0.1427], ["C", "4a", 0.3256, 0.2103, 0.2537], ["H", "4a", 0.0159, 0.3502, 0.0926], ["H", "4a", 0.0965, 0.3074, 0.6105], ["H", "4a", 0.126, 0.4909, 0.725], ["H", "4a", 0.1753, 0.1569, 0.2294], ["N", "4a", 0.1902, 0.1921, 0.7378], ["N", "4a", 0.4143, 0.4552, 0.6017], ["S", "4a", 0.2513, 0.0585, 0.9184], ["S", "4a", 0.3097, 0.7113, 0.8775], ["S", "4a", 0.3481, 0.4, 0.951]], "relaxed_in": "r²SCAN+rVV10", "starting_structure": "a measured one from the Crystallography Open Database"}, "values": {"sites": {"C1": {"Vzz_1e21_V_per_m2": 1.26, "asymmetry": 0.44}, "C2": {"Vzz_1e21_V_per_m2": -2.25, "asymmetry": 0.52}, "C3": {"Vzz_1e21_V_per_m2": -1.35, "asymmetry": 0.66}, "C4": {"Vzz_1e21_V_per_m2": -2.69, "asymmetry": 0.05}, "C5": {"Vzz_1e21_V_per_m2": -2.14, "asymmetry": 0.59}, "C6": {"Vzz_1e21_V_per_m2": -2.5, "asymmetry": 0.37}, "H1": {"Vzz_1e21_V_per_m2": 2.84, "asymmetry": 0.05, "isotope": "2H", "quadrupole_coupling_size_MHz": 0.196, "highest_NQR_line_MHz": 0.15}, "H2": {"Vzz_1e21_V_per_m2": 2.89, "asymmetry": 0.08, "isotope": "2H", "quadrupole_coupling_size_MHz": 0.2, "highest_NQR_line_MHz": 0.154}, "H3": {"Vzz_1e21_V_per_m2": 2.86, "asymmetry": 0.08, "isotope": "2H", "quadrupole_coupling_size_MHz": 0.198, "highest_NQR_line_MHz": 0.152}, "H4": {"Vzz_1e21_V_per_m2": 2.79, "asymmetry": 0.08, "isotope": "2H", "quadrupole_coupling_size_MHz": 0.193, "highest_NQR_line_MHz": 0.148}, "N1": {"Vzz_1e21_V_per_m2": -8.01, "asymmetry": 0.08, "Vzz_axis": "at 56° to its shortest bond (to C)", "isotope": "14N", "quadrupole_coupling_size_MHz": 3.96, "highest_NQR_line_MHz": 3.05}, "N2": {"Vzz_1e21_V_per_m2": -8.61, "asymmetry": 0.19, "Vzz_axis": "at 56° to its shortest bond (to C)", "isotope": "14N", "quadrupole_coupling_size_MHz": 4.25, "highest_NQR_line_MHz": 3.39}, "S1": {"Vzz_1e21_V_per_m2": -25.9, "asymmetry": 0.68, "isotope": "33S", "quadrupole_coupling_size_MHz": 43.5, "highest_NQR_line_MHz": 23.4}, "S2": {"Vzz_1e21_V_per_m2": 16.3, "asymmetry": 0.5, "isotope": "33S", "quadrupole_coupling_size_MHz": 27.3, "highest_NQR_line_MHz": 14.2}, "S3": {"Vzz_1e21_V_per_m2": 14.8, "asymmetry": 0.31, "isotope": "33S", "quadrupole_coupling_size_MHz": 24.8, "highest_NQR_line_MHz": 12.6}}}, "ground_state": {"method": "r²SCAN+rVV10", "program": "dft", "energy_above_hull_meV_per_atom": 288, "magnetic_order": "none"}, "notes_on_the_results": {"notes": ["By Löwdin's projections, N1's p orbital along the axis of Vzz holds 1.57 electrons, and the two across it 1.16 each on average; N2's p orbital along the axis of Vzz holds 1.57 electrons, and the two across it 1.15 each on average. These counts move charge from anions to cations, so they compare only between sites with like neighbours, and to about 0.03 electron. In our tests such counts followed large changes of a gradient, but not always those of about 10%."]}, "run_times": {"this_property": ["r²SCAN+rVV10 single point with electric field gradients (30 atoms, 108 k-points): 14 s on 16 vCPUs (AMD EPYC).", "r²SCAN+rVV10 single point (30 atoms, 108 k-points): 25 s on 16 vCPUs (AMD EPYC).", "Together these used 10 vCPU-minutes."]}}